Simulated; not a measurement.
{"formula": "La5Ag2Bi", "space_group": "I4/mcm", "property": "relaxed structure and formation energy", "method": {"name": "r²SCAN", "program": "dft", "known_error": "On alloys and other crystals with few anions or none in our tests, it missed measured formation enthalpies by 0.05 eV per atom and volumes by 1.5% on average."}, "notes": ["A learned potential took the relaxation's first steps, and DFT finished it. No distortion of lower symmetry was looked for, except any that an order of spins or orbitals brings, so the crystal may be unstable against one.", "The values with spin–orbit coupling rest on a further run, with no atom moved and the spins started along c. All the others leave it out.", "The hull is built from a list of measured and predicted phases of these elements, in the same method. Most of those were relaxed by a learned potential and then loosely by DFT, which in a few left the potential's cell as it was.", "In our tests the cohesive energies of 22 transition metals missed by 0.4 eV per atom on average, and a compound carries its elements' errors in proportion.", "Without spin–orbit coupling, which lowers free atoms of Tl, Pb, Bi and Po, the cohesive energy is too high.", "The states at the Fermi level are averaged over about 0.1 eV.", "A label such as La1 counts that element's sites, in the structure's order.", "The formation energy is relative to double hcp La, fcc Ag and rhombohedral Bi.", "Our list of phases has no other structure of this formula, so none was compared."], "caution": "Some of these results are doubtful; see the notes after them.", "values": {"formation_energy_eV_per_atom": -0.441, "energy_above_hull_meV_per_atom": 38, "cohesive_energy_eV_per_atom": 3.9, "band_gap_eV": 0.0, "states_at_fermi_level_per_eV_per_atom": 1.0, "unenhanced_sommerfeld_coefficient_mJ_per_K2_per_mol_of_atoms": 2.35, "density_g_per_cm3": 7.28, "volume_Å3_per_atom": 31.92, "magnetic_order": "ferromagnetic", "kind_of_order_is_decided_in_this_method": true, "net_moment_μB_per_formula_unit": 0.44, "formation_energy_with_spin_orbit_eV_per_atom": -0.434, "band_gap_with_spin_orbit_eV": 0.0, "states_at_fermi_level_with_spin_orbit_per_eV_per_atom": 1.0, "dimensions_of_bonding": 3, "is_polar": false, "nearest_neighbours_Å": {"La–Ag": 3.2, "La–Bi": 3.42}, "neighbours": {"La1": "4 Ag at 3.36 Å, 2 Bi at 3.42 Å and 8 La at 3.84 Å", "La2": "3 Ag (2 at 3.20 and 1 at 3.27 Å), 2 Bi at 3.57 Å and 7 La at 3.69 to 3.99 Å", "Ag": "8 La (4 at 3.20, 2 at 3.27 and 2 at 3.36 Å) and 1 Ag at 3.31 Å", "Bi": "10 La (2 at 3.42 and 8 at 3.57 Å)"}, "lowest_mixture_of_other_formulas": [{"formula": "La2Ag", "space_group": "Pnma", "share_of_atoms": 0.375, "formation_energy_eV_per_atom": -0.181, "structure_is_by_analogy": true}, {"formula": "La2Bi", "space_group": "I4/mmm", "share_of_atoms": 0.375, "formation_energy_eV_per_atom": -0.917, "structure_is_from": "the Materials Project"}, {"formula": "LaAg", "space_group": "Pnma", "share_of_atoms": 0.25, "formation_energy_eV_per_atom": -0.268, "structure_is_by_analogy": true}], "energy_above_that_mixture_meV_per_atom": 38}, "structure": {"cell": {"a": 8.647, "c": 13.66}, "sites": [["La", "4c", 0, 0, 0], ["La", "16l", 0.1533, 0.6533, 0.1461], ["Ag", "8h", 0.3647, 0.8647, 0], ["Bi", "4a", 0, 0, 0.25]], "relaxed_in": "r²SCAN", "before_relaxation": {"source": "a calculated one from the Alexandria database", "space_group": "I4/mcm", "cell": {"a": 8.64, "c": 13.681}, "sites": [["La", "4c", 0, 0, 0], ["La", "16l", 0.1543, 0.6543, 0.147], ["Ag", "8h", 0.3654, 0.8654, 0], ["Bi", "4a", 0, 0, 0.25]]}}, "notes_on_the_results": {"notes": ["DFT often gives a metal weak moments that the real one lacks, so this one's may not be real."]}, "run_times": {"relaxation_and_ground_state": ["The learned potential PET-MAD, first guess at the structure, which DFT may not use (16 atoms): 14 s on 4 vCPUs (AMD EPYC).", "r²SCAN single point, 8 runs (16 atoms): from 16 s (75 k-points, light settings) to 4.4 min (75 k-points, spin-polarised, light settings) on 4 vCPUs (AMD EPYC), summing to 12 min.", "r²SCAN single point, 12 runs: from 10 s (16 atoms, 200 k-points) to 4.2 min (32 atoms, 32 k-points, spin-polarised, light settings) on 16 vCPUs, summing to 16 min.", "r²SCAN relaxation (16 atoms, 75 k-points, 6 steps): 29 s on 16 vCPUs (AMD EPYC).", "r²SCAN single point with band energies (16 atoms, 200 k-points, bands at 61 k-points, spin-polarised): 61 s on 16 vCPUs (AMD EPYC).", "r²SCAN single point with density of states (16 atoms, 75 k-points, 600-point k-mesh for the density of states, spin-polarised): 68 s on 16 vCPUs (Intel Xeon).", "r²SCAN+SOC single point with density of states (16 atoms, 75 k-points, 600-point k-mesh for the density of states): 7.3 min on 16 vCPUs (AMD EPYC).", "Together these used 7.7 vCPU-hours."]}}